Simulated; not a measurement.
{"material": "ZrBi on Ge(111)", "family": "metallic compounds on silicon and germanium", "design": {"semiconductor": "Ge", "face": "(111)", "contact": "ZrBi"}, "name": "ZrBi on Ge(111)", "semiconductor": "Ge", "semiconductor_face": "(111)", "contact": "ZrBi", "contact_structure": "relaxed from COD 8100032", "contact_space_group": "Cmcm", "spin": "none, so any magnetic order is left out", "terminating_element": null, "segregated_element": null, "method": "Periodic cells of alternating semiconductor and contact, each with two interfaces and its own orientation of the contact, which takes the strain. The learned potential PET-MAD chose each cell's endings and arrangement. Our DFT code then relaxed all but the semiconductor's middle in r²SCAN (PAW, 480 eV). A barrier joins r²SCAN's Fermi level to the bulk's HSE06 band edges through the electrostatic potential in that middle, with spin–orbit coupling in the valence edge. It and the interface energy are means of the cell's two interfaces. The interface energy is against the bulk semiconductor and the strained contact, whose strain energy is the learned potential's, at the chemical potentials given, which are in the middle of any range that is left free, and against the pure element for any added atoms. That with no reservoir has each cell at the potentials that favour it least, of those that the two crystals allow. A relaxation has settled once its forces are under 0.12 eV/Å and the next step promises under 0.03 eV, or once they are under 0.35 eV/Å and two steps have gained under 0.03 eV.", "check_against_measurements": {"summary": "This method failed its comparison with measurements on such contacts. Against published barriers of 12 compound contacts on Si and Ge, half of them sputtered nitrides and most with one reading, it was 0.30 eV off (root mean square). The difference between two contacts was 0.36 eV off, which is worse than the 0.26 eV of predicting none, and had the right sign in only 7 of 18 pairs that differ by 0.2 eV or more. Three of the nitrides, including the worst miss, had an amorphous layer at the interface, which the calculation lacks, but it fails without them too. SiGe and interface energies are unchecked. So these values are this method's, and aren't known to be a real contact's.", "properties": {}}, "known_limit": "In the comparison with measurements, six of the seven contacts on Ge whose electron barriers were calculated under 0.35 eV measure 0.49 to 0.60 eV. So a low calculated electron barrier on Ge, or a high one for holes, is probably not a real contact's.", "notes": ["with one cell, the barrier is that of the arrangement found, and another search could give a different one", "every interface is clean and at 0 K; the search lets the outer 3 to 4 Å of each crystal mix, which for a reactive metal can take up most or all of the contact, as that may be only 11 Å thick", "the search is short and can miss the lowest arrangement, and the barriers have no image lowering or band bending", "the k-mesh is shifted to leave out the zone's centre, so states at a band's very edge aren't sampled; a negative barrier means that the Fermi level lies in the band, and its size is rough", "VASP supplied the band edges' small steps from the k-mesh to the true extrema, and the spin–orbit shift"], "electron_barrier_eV": 0.59, "hole_barrier_eV": 0.06, "hse06_band_gap_eV": 0.65, "interface_energy_J_per_m2": 0.25, "interface_energy_with_no_reservoir_J_per_m2": 0.65, "values_are": "means over the cells", "cells_without_a_result": 0, "barrier_standard_error_eV": 0.14, "barrier_standard_error_is": "from the 0.14 eV by which such a contact's cells usually scatter", "chemical_potentials_against_the_elements_eV": {"Ge": 0.0, "Zr": -0.48, "Bi": -0.48}, "cells": [{"contact_face": "(001)", "contact_strains_percent": [-2.0, -5.4], "area_angstrom2": 97.6, "formula": "Bi35Ge109Zr45", "electron_barrier_eV": 0.59, "hole_barrier_eV": 0.06, "interface_energy_J_per_m2": 0.25, "k_mesh": [4, 4, 1], "largest_force_eV_per_angstrom": 0.115, "relaxation_settled": true, "thickest_mixed_layer_angstrom": 0.0, "contact_atoms": 80, "contact_atoms_over_3.6_angstrom_from_the_semiconductors": 60, "structure_from_the_learned_potential": {"lattice_angstrom": [[-2.007, 10.427, 0.0], [-8.027, -6.951, 0.0], [1.887, 3.22, 45.103]], "species": ["Bi", "Zr", "Zr", "Zr", "Bi", "Bi", "Zr", "Zr", "Bi", "Bi", "Zr", "Zr", "Zr", "Zr", "Zr", "Ge", "Ge", "Ge", "Ge", "Ge", "Ge", "Ge", "Ge", "Ge", "Ge", "Ge", "Ge", "Ge", "Ge", "Ge", "Ge", "Ge", "Ge", "Ge", "Ge", "Ge", "Ge", "Ge", "Ge", "Ge", "Ge", "Ge", "Ge", "Ge", "Ge", "Ge", "Ge", "Ge", "Ge", "Ge", "Ge", "Ge", "Ge", "Ge", "Ge", "Ge", "Ge", "Ge", "Ge", "Ge", "Ge", "Ge", "Ge", "Ge", "Ge", "Ge", "Ge", "Ge", "Ge", "Ge", "Ge", "Ge", "Ge", "Ge", "Ge", "Ge", "Ge", "Ge", "Ge", "Ge", "Ge", "Ge", "Ge", "Ge", "Ge", "Ge", "Ge", "Ge", "Ge", "Ge", "Ge", "Ge", "Ge", "Ge", "Ge", "Ge", "Ge", "Ge", "Ge", "Ge", "Ge", "Ge", "Ge", "Ge", "Ge", "Ge", "Ge", "Ge", "Ge", "Ge", "Ge", "Ge", "Ge", "Ge", "Ge", "Ge", "Ge", "Ge", "Ge", "Ge", "Ge", "Ge", "Ge", "Ge", "Zr", "Zr", "Zr", "Zr", "Zr", "Bi", "Zr", "Bi", "Zr", "Bi", "Zr", "Zr", "Zr", "Bi", "Bi", "Zr", "Zr", "Zr", "Zr", "Zr", "Bi", "Bi", "Bi", "Bi", "Bi", "Bi", "Bi", "Bi", "Bi", "Bi", "Zr", "Zr", "Zr", "Zr", "Zr", "Bi", "Bi", "Bi", "Bi", "Bi", "Zr", "Zr", "Zr", "Zr", "Zr", "Zr", "Zr", "Zr", "Zr", "Zr", "Bi", "Bi", "Bi", "Bi", "Bi", "Bi", "Bi", "Bi", "Bi", "Bi", "Zr", "Zr", "Zr", "Zr", "Zr"], "cartesian_positions_angstrom": [[-5.209, -1.237, -15.073], [-2.273, -1.158, -15.063], [-7.472, -3.25, -15.043], [-4.734, 1.682, -15.042], [-4.813, 6.382, -15.024], [-2.412, 3.577, -15.015], [-1.869, 6.468, -15.008], [-7.097, 4.447, -15.012], [-7.675, 1.527, -14.995], [-8.042, -6.16, -14.976], [-7.162, -0.581, -12.89], [-4.727, -3.204, -12.832], [-2.031, 1.492, -12.827], [-4.414, 4.314, -12.82], [-9.718, 2.076, -12.784], [-7.937, -3.269, -12.382], [-4.956, 1.453, -12.381], [-2.5, -1.356, -12.362], [-2.103, 6.094, -12.308], [-7.433, 4.36, -12.316], [-4.23, 6.856, -11.238], [-2.143, 3.798, -11.172], [-4.553, -0.624, -11.161], [-7.91, -6.126, -11.087], [-7.706, 1.287, -11.003], [-6.253, -4.162, -10.803], [-5.959, 3.128, -10.781], [-7.992, 0.134, -8.76], [-4.023, 6.968, -8.729], [-8.03, -6.922, -8.719], [-4.079, -0.075, -8.71], [-2.003, 3.534, -8.7], [-6.032, -3.547, -8.461], [-5.953, 3.462, -8.397], [-2.035, 1.164, -7.876], [-2.019, 8.132, -7.852], [-8.032, -2.238, -7.846], [-3.994, -2.344, -7.786], [-3.956, 4.701, -7.774], [-6.001, 1.117, -7.73], [-8.051, 4.565, -7.717], [-8.027, -2.317, -5.325], [-2.007, 8.11, -5.325], [-6.02, 1.158, -5.325], [-8.027, 4.634, -5.325], [-2.007, 1.158, -5.325], [-4.013, 4.634, -5.325], [-4.013, -2.317, -5.325], [-6.02, -1.158, -4.506], [-8.027, 2.317, -4.506], [-4.013, 2.317, -4.506], [-6.02, 5.793, -4.506], [-8.027, -4.634, -4.506], [-2.007, 5.793, -4.506], [-2.007, -1.158, -4.506], [-6.02, -1.158, -2.048], [-8.027, 2.317, -2.048], [-4.013, 2.317, -2.048], [-6.02, 5.793, -2.048], [-8.027, -4.634, -2.048], [-2.007, 5.793, -2.048], [-2.007, -1.158, -2.048], [-4.013, 0.0, -1.229], [-6.02, 3.476, -1.229], [-2.007, 3.476, -1.229], [-4.013, 6.951, -1.229], [-6.02, -3.476, -1.229], [-8.027, 0.0, -1.229], [-2.007, 10.427, -1.229], [-4.013, 0.0, 1.229], [-6.02, 3.476, 1.229], [-2.007, 3.476, 1.229], [-4.013, 6.951, 1.229], [-6.02, -3.476, 1.229], [-8.027, 0.0, 1.229], [0.0, 0.0, 1.229], [-2.007, 1.158, 2.048], [-4.013, 4.634, 2.048], [-8.027, -2.317, 2.048], [-2.007, 8.11, 2.048], [-4.013, -2.317, 2.048], [-6.02, 1.158, 2.048], [-8.027, 4.634, 2.048], [-2.007, 1.158, 4.506], [-4.013, 4.634, 4.506], [-8.027, -2.317, 4.506], [-2.007, 8.11, 4.506], [-4.013, -2.317, 4.506], [-6.02, 1.158, 4.506], [-8.027, 4.634, 4.506], [-8.027, -4.634, 5.325], [-2.007, 5.793, 5.325], [-6.02, -1.158, 5.325], [-8.027, 2.317, 5.325], [-2.007, -1.158, 5.325], [-4.013, 2.317, 5.325], [-6.02, 5.793, 5.325], [-6.048, 5.807, 7.735], [-6.092, -1.178, 7.757], [-1.931, 5.849, 7.761], [-2.001, -1.183, 7.792], [-7.973, -4.705, 7.804], [-8.044, 2.355, 7.863], [-4.045, 2.315, 7.856], [-1.935, 3.499, 8.453], [-4.004, 6.89, 8.516], [-4.064, -0.1, 8.578], [-6.021, -3.465, 8.675], [-6.035, 3.564, 8.688], [-8.003, 0.061, 8.754], [-0.057, -0.047, 8.776], [-1.426, 3.607, 10.836], [-4.308, -1.0, 10.883], [-4.035, 6.28, 10.89], [-5.668, 4.294, 11.036], [-5.943, -2.996, 11.123], [-8.159, 0.158, 11.28], [-0.374, -0.333, 11.29], [-3.522, 2.236, 11.372], [-3.499, -2.907, 12.423], [-0.646, 1.828, 12.458], [-8.306, 2.423, 12.455], [-5.967, -0.144, 12.512], [-2.975, 4.621, 12.531], [-7.748, 5.291, 12.91], [-2.507, 7.558, 12.915], [-8.071, -2.205, 12.922], [-2.932, -0.043, 13.025], [-5.442, 2.606, 13.207], [-6.141, -2.961, 15.118], [-3.196, -2.754, 15.122], [-8.557, -0.131, 15.131], [-0.407, 2.09, 15.14], [-2.931, 9.608, 15.158], [-8.034, 2.771, 15.164], [-5.603, -0.054, 15.179], [-2.808, 4.896, 15.192], [-5.771, 4.78, 15.206], [-3.341, 1.972, 15.253], [-2.573, 7.49, 17.285], [-2.972, -0.172, 17.304], [-7.811, 5.408, 17.314], [-5.399, 2.631, 17.31], [-8.187, -2.243, 17.272], [-8.345, 2.492, 18.088], [-0.722, 1.799, 18.078], [-5.535, 7.354, 18.068], [-3.122, 4.58, 18.1], [-5.932, -0.286, 18.093], [-6.098, 4.448, 19.713], [-6.499, -3.198, 19.705], [-3.282, 9.305, 19.706], [-8.902, -0.426, 19.698], [-3.686, 1.659, 19.709], [-3.832, 6.407, 20.506], [-4.228, -1.247, 20.507], [-9.051, 4.32, 20.505], [-6.64, 1.538, 20.507], [-1.422, 3.621, 20.507], [-8.684, 2.197, 22.617], [-1.059, 1.501, 22.62], [-5.877, 7.063, 22.619], [-3.468, 4.284, 22.617], [-6.276, -0.583, 22.618], [-6.415, 4.164, 22.625], [-6.817, -3.482, 22.622], [-3.604, 9.029, 22.622], [-9.223, -0.703, 22.618], [-4.006, 1.384, 22.624], [-3.827, 6.408, 24.731], [-4.223, -1.24, 24.73], [-9.039, 4.318, 24.732], [-6.634, 1.542, 24.733], [-1.418, 3.628, 24.729], [-6.087, 4.447, 25.538], [-6.487, -3.198, 25.535], [-3.275, 9.308, 25.537], [-8.896, -0.421, 25.538], [-3.68, 1.666, 25.54], [-8.339, 2.493, 27.162], [-0.71, 1.803, 27.13], [-5.532, 7.36, 27.162], [-3.119, 4.584, 27.144], [-5.926, -0.281, 27.146], [-2.572, 7.488, 27.954], [-2.962, -0.161, 27.944], [-7.794, 5.403, 27.941], [-5.388, 2.636, 27.95], [-8.182, -2.249, 27.949]]}, "structure_relaxed_in_r2scan": {"lattice_angstrom": [[-2.007, 10.427, 0.0], [-8.027, -6.951, 0.0], [1.86, 3.205, 45.04]], "species": ["Bi", "Zr", "Zr", "Zr", "Bi", "Bi", "Zr", "Zr", "Bi", "Bi", "Zr", "Zr", "Zr", "Zr", "Zr", "Ge", "Ge", "Ge", "Ge", "Ge", "Ge", "Ge", "Ge", "Ge", "Ge", "Ge", "Ge", "Ge", "Ge", "Ge", "Ge", "Ge", "Ge", "Ge", "Ge", "Ge", "Ge", "Ge", "Ge", "Ge", "Ge", "Ge", "Ge", "Ge", "Ge", "Ge", "Ge", "Ge", "Ge", "Ge", "Ge", "Ge", "Ge", "Ge", "Ge", "Ge", "Ge", "Ge", "Ge", "Ge", "Ge", "Ge", "Ge", "Ge", "Ge", "Ge", "Ge", "Ge", "Ge", "Ge", "Ge", "Ge", "Ge", "Ge", "Ge", "Ge", "Ge", "Ge", "Ge", "Ge", "Ge", "Ge", "Ge", "Ge", "Ge", "Ge", "Ge", "Ge", "Ge", "Ge", "Ge", "Ge", "Ge", "Ge", "Ge", "Ge", "Ge", "Ge", "Ge", "Ge", "Ge", "Ge", "Ge", "Ge", "Ge", "Ge", "Ge", "Ge", "Ge", "Ge", "Ge", "Ge", "Ge", "Ge", "Ge", "Ge", "Ge", "Ge", "Ge", "Ge", "Ge", "Ge", "Ge", "Ge", "Zr", "Zr", "Zr", "Zr", "Zr", "Bi", "Zr", "Bi", "Zr", "Bi", "Zr", "Zr", "Zr", "Bi", "Bi", "Zr", "Zr", "Zr", "Zr", "Zr", "Bi", "Bi", "Bi", "Bi", "Bi", "Bi", "Bi", "Bi", "Bi", "Bi", "Zr", "Zr", "Zr", "Zr", "Zr", "Bi", "Bi", "Bi", "Bi", "Bi", "Zr", "Zr", "Zr", "Zr", "Zr", "Zr", "Zr", "Zr", "Zr", "Zr", "Bi", "Bi", "Bi", "Bi", "Bi", "Bi", "Bi", "Bi", "Bi", "Bi", "Zr", "Zr", "Zr", "Zr", "Zr"], "cartesian_positions_angstrom": [[-5.243, -1.257, -14.989], [-2.309, -1.185, -15.049], [-7.512, -3.257, -15.018], [-4.764, 1.658, -15.03], [-4.848, 6.348, -14.997], [-2.441, 3.549, -14.974], [-1.919, 6.46, -15.02], [-7.135, 4.409, -14.983], [-7.699, 1.486, -14.933], [-8.07, -6.181, -14.95], [-7.212, -0.611, -12.804], [-4.726, -3.239, -12.817], [-2.032, 1.461, -12.796], [-4.401, 4.308, -12.802], [-9.762, 2.074, -12.783], [-7.905, -3.366, -12.38], [-4.933, 1.438, -12.394], [-2.538, -1.378, -12.356], [-2.145, 6.111, -12.34], [-7.443, 4.323, -12.334], [-4.225, 6.858, -11.205], [-2.066, 3.808, -11.176], [-4.565, -0.619, -11.131], [-7.86, -6.159, -11.026], [-7.812, 1.334, -10.947], [-6.198, -4.213, -10.777], [-5.981, 3.08, -10.786], [-7.983, 0.158, -8.725], [-4.015, 6.978, -8.718], [-8.012, -6.893, -8.653], [-4.061, -0.057, -8.712], [-1.982, 3.551, -8.701], [-6.013, -3.532, -8.45], [-5.935, 3.475, -8.41], [-2.026, 1.188, -7.87], [-2.014, 8.142, -7.845], [-8.016, -2.233, -7.85], [-3.977, -2.327, -7.786], [-3.941, 4.706, -7.778], [-5.979, 1.133, -7.735], [-8.019, 4.58, -7.714], [-8.027, -2.317, -5.325], [-2.007, 8.11, -5.325], [-6.02, 1.158, -5.325], [-8.027, 4.634, -5.325], [-2.007, 1.158, -5.325], [-4.013, 4.634, -5.325], [-4.013, -2.317, -5.325], [-6.02, -1.158, -4.506], [-8.027, 2.317, -4.506], [-4.013, 2.317, -4.506], [-6.02, 5.793, -4.506], [-8.027, -4.634, -4.506], [-2.007, 5.793, -4.506], [-2.007, -1.158, -4.506], [-6.02, -1.158, -2.048], [-8.027, 2.317, -2.048], [-4.013, 2.317, -2.048], [-6.02, 5.793, -2.048], [-8.027, -4.634, -2.048], [-2.007, 5.793, -2.048], [-2.007, -1.158, -2.048], [-4.013, 0.0, -1.229], [-6.02, 3.476, -1.229], [-2.007, 3.476, -1.229], [-4.013, 6.951, -1.229], [-6.02, -3.476, -1.229], [-8.027, 0.0, -1.229], [-2.007, 10.427, -1.229], [-4.013, 0.0, 1.229], [-6.02, 3.476, 1.229], [-2.007, 3.476, 1.229], [-4.013, 6.951, 1.229], [-6.02, -3.476, 1.229], [-8.027, 0.0, 1.229], [0.0, 0.0, 1.229], [-2.007, 1.158, 2.048], [-4.013, 4.634, 2.048], [-8.027, -2.317, 2.048], [-2.007, 8.11, 2.048], [-4.013, -2.317, 2.048], [-6.02, 1.158, 2.048], [-8.027, 4.634, 2.048], [-2.007, 1.158, 4.506], [-4.013, 4.634, 4.506], [-8.027, -2.317, 4.506], [-2.007, 8.11, 4.506], [-4.013, -2.317, 4.506], [-6.02, 1.158, 4.506], [-8.027, 4.634, 4.506], [-8.027, -4.634, 5.325], [-2.007, 5.793, 5.325], [-6.02, -1.158, 5.325], [-8.027, 2.317, 5.325], [-2.007, -1.158, 5.325], [-4.013, 2.317, 5.325], [-6.02, 5.793, 5.325], [-6.028, 5.822, 7.731], [-6.089, -1.171, 7.761], [-1.939, 5.836, 7.771], [-1.989, -1.178, 7.804], [-7.983, -4.7, 7.798], [-8.048, 2.354, 7.851], [-4.036, 2.31, 7.86], [-1.939, 3.486, 8.488], [-3.99, 6.892, 8.537], [-4.057, -0.11, 8.585], [-6.011, -3.468, 8.632], [-6.031, 3.565, 8.632], [-8.0, 0.061, 8.743], [-0.035, -0.031, 8.768], [-1.379, 3.627, 10.857], [-4.325, -1.007, 10.898], [-4.043, 6.238, 10.902], [-5.635, 4.243, 10.98], [-5.939, -3.017, 11.082], [-8.153, 0.123, 11.26], [-0.317, -0.284, 11.267], [-3.591, 2.414, 11.354], [-3.503, -2.918, 12.436], [-0.615, 1.824, 12.498], [-8.316, 2.399, 12.478], [-5.988, -0.119, 12.526], [-2.927, 4.615, 12.594], [-7.777, 5.257, 12.871], [-2.498, 7.558, 12.909], [-8.023, -2.201, 12.925], [-2.931, 0.014, 13.0], [-5.468, 2.584, 13.227], [-6.179, -3.001, 15.112], [-3.248, -2.757, 15.113], [-8.586, -0.161, 15.122], [-0.445, 2.054, 15.168], [-2.973, 9.583, 15.131], [-8.067, 2.753, 15.184], [-5.633, -0.087, 15.174], [-2.866, 4.903, 15.226], [-5.812, 4.762, 15.166], [-3.371, 1.953, 15.25], [-2.578, 7.482, 17.247], [-2.977, -0.184, 17.29], [-7.819, 5.387, 17.293], [-5.411, 2.622, 17.283], [-8.201, -2.264, 17.252], [-8.352, 2.486, 18.107], [-0.72, 1.794, 18.107], [-5.534, 7.355, 18.076], [-3.128, 4.583, 18.123], [-5.94, -0.288, 18.095], [-6.076, 4.459, 19.692], [-6.475, -3.187, 19.681], [-3.261, 9.317, 19.683], [-8.883, -0.415, 19.671], [-3.668, 1.674, 19.682], [-3.811, 6.431, 20.506], [-4.207, -1.221, 20.501], [-9.024, 4.338, 20.504], [-6.618, 1.557, 20.504], [-1.401, 3.644, 20.507], [-8.65, 2.224, 22.607], [-1.023, 1.529, 22.607], [-5.843, 7.094, 22.61], [-3.436, 4.31, 22.606], [-6.24, -0.554, 22.605], [-6.38, 4.186, 22.614], [-6.78, -3.462, 22.611], [-3.566, 9.045, 22.611], [-9.184, -0.686, 22.603], [-3.962, 1.395, 22.608], [-3.811, 6.422, 24.71], [-4.212, -1.224, 24.713], [-9.029, 4.334, 24.71], [-6.621, 1.553, 24.709], [-1.405, 3.643, 24.707], [-6.077, 4.449, 25.541], [-6.475, -3.197, 25.538], [-3.269, 9.312, 25.54], [-8.885, -0.418, 25.531], [-3.673, 1.67, 25.537], [-8.351, 2.478, 27.102], [-0.729, 1.789, 27.087], [-5.543, 7.352, 27.123], [-3.136, 4.572, 27.101], [-5.948, -0.293, 27.111], [-2.591, 7.464, 27.946], [-2.996, -0.178, 27.947], [-7.817, 5.375, 27.946], [-5.404, 2.607, 27.955], [-8.21, -2.271, 27.94]]}}], "notes_on_the_results": {"notes": ["the search could add or remove atoms at the chemical potentials given, as if from a reservoir, and the interface energy includes what that gained; had the two crystals been their only source, with pure elements left over, the same cells would give 0.65 J/m², or less if those elements reacted in turn"]}, "run_times": ["structure search with the learned potential PET-MAD (189 atoms): 971 s on 16 vCPUs (Intel Xeon).", "r²SCAN relaxation in our DFT code (189 atoms): 132 s on 60 vCPUs (Intel Xeon).", "r²SCAN single point in our DFT code (189 atoms): 817 s on 60 vCPUs (AMD EPYC)."]}